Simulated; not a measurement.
{"material": "amorphous SiO₂/largely crystalline HfO₂ with an oxide layer of 75% Ti and 25% Pr", "family": "dipole layers between amorphous silica and largely crystalline hafnia", "design": {"dopant": "Ti", "codopant": "Pr", "share": 25}, "added_cations_1e14_per_cm2": {"Pr": 1.81, "Ti": 5.44}, "method": "Learned potentials made this structure. NEP89 quenched the two films, and PET-MAD relaxed them, and then, with every mass set to 25 u, melted the middle of the stack at 5000 K, held it at 3200 K for 4.5 ps, cooled it to 1400 K in 9 ps and then to 100 K, and relaxed it. r²SCAN in our DFT code at 500 eV (PAW, Γ point, dipole correction) then relaxed it for up to 12 steps, towards 0.12 eV/Å. Atoms tagged 0 stayed where the potentials put them, and those tagged 2 moved as one body. The undoped stacks' and crystalline oxides' values were calculated beforehand in our DFT code, with the same PAW files. A threshold shift is the vacuum step of a blank, which is the same stack with a layer of HfO₂, less this stack's. The learned potential is poor for open 4f shells, so it melted La in place of Pr, and only the DFT relaxation tells the two apart. There Pr is trivalent, with its 4f electrons held in the core, so their levels are left out of the gap.", "check_against_measurements": "This method missed its check: for six elements, differences between mean shifts were 0.32 V off, where 0.25 was allowed and predicting no change gives 0.44. That supports a large change's direction, and not its size. The other quantities are unchecked. No measured shift was compared for Pr. Measured with Ti alone, in other stacks: about +0.25 V for 1 nm of its oxide (Maeng et al., Applied Physics Letters 96, 082905, 2010).", "limits": "There is no silicon channel, gate metal or fixed charge, and the layer was put at the interface by hand. The potentials have no explicit long-range electrostatics. PET-MAD's energies favour large dipoles more than r²SCAN's do, so it probably exaggerates differences between layers. The slab's free faces can set its gap. The melt's height is fixed by an assumed volume for each oxide, which the added thickness mostly repeats.", "note": "This is one small glass. Its step scatters from glass to glass by 0.6 to 1.2 V, depending on the layer, so only the mean of many is a prediction. A state's shares are as our DFT code divides it among the atoms, and another division would give other shares.", "caution": "Some of these results are doubtful; see the notes after them.", "zero_of_the_shifts": "The blank only adds HfO₂ to HfO₂, which should shift nothing, yet its vacuum step lies 0.26 ± 0.05 V from that of the stack with no layer, for an unknown cause. So the zero of these shifts is unsure by about that much, and those from the blank were mostly more negative than the measured ones. This layer's mean shift is negative from the blank and positive from the stack with no layer, so the calculation doesn't show which way it moves a threshold.", "threshold_shift_of_all_cells_V": {"mean": -0.144, "standard_error": 0.068, "cells": 127, "mean_from_the_stack_with_no_layer": 0.122}, "r2SCAN": {"vacuum_step_hafnia_less_silica_eV": -0.437, "slab_gap_eV": 2.395, "highest_filled_state_shares": {"Si": 0.0, "O": 0.95, "Hf": 0.05, "Pr": 0.0, "Ti": 0.0}, "lowest_empty_state_shares": {"Si": 0.01, "O": 0.18, "Hf": 0.01, "Pr": 0.0, "Ti": 0.8}, "threshold_shift_V": -0.184, "largest_force_left_eV_per_angstrom": 0.088, "dopants": {"Pr": {"effective_coordination_number": 6.93, "oxygen_bond_angstrom": 2.495, "share_of_its_oxygens_on_Si": 0.33, "share_of_its_oxygens_on_Hf": 0.6}, "Ti": {"effective_coordination_number": 4.36, "oxygen_bond_angstrom": 1.874, "share_of_its_oxygens_on_Si": 0.48, "share_of_its_oxygens_on_Hf": 0.39}}, "Si_O_Si_bridges": 41, "oxygens_on_one_Si": 14, "O_O_bonds": 0}, "structure_from_the_learned_potentials": {"cell_angstrom": [10.5, 10.5, 29.0], "elements": "Si O O Si Si O O O O Si O O O Si O Si O Si O O O O Si O Si Si Si Si O O Si O O O Si Si Si Si O O O O Si O O O Si O O O O O O O O Si O O O O O O O O O Si O Si O Si O Si O O O Hf O O Hf O Hf Hf Hf O O Hf Hf O Hf O O O Hf O Hf O O O O O Hf Hf O O Hf O Hf O O O O O O Hf Hf O O Hf O O O O O Hf O Hf O O O Hf O Hf O O O Hf Hf O O Hf O O O O O O Pr O O Ti Ti Ti O O O O O O Pr Ti Ti O O O O Ti O", "tags": "01111010111010101101110001110011001101001000010100111111110111100010000121221121212121122221121111212221221111211112212212112222221221121211212111111111111111111111111", "positions_angstrom": [[6.169, 8.598, 8.408], [0.466, 0.264, 11.46], [9.664, 3.038, 9.836], [9.607, 10.121, 10.895], [8.747, 3.45, 11.114], [3.147, 6.063, 6.649], [5.522, 6.644, 12.155], [7.966, 6.501, 5.906], [5.386, 8.016, 9.708], [7.026, 10.221, 12.66], [7.176, 7.243, 15.125], [3.481, 0.656, 8.069], [4.844, 2.02, 15.962], [1.668, 5.991, 7.339], [5.165, 8.652, 15.895], [1.436, 3.488, 6.04], [1.196, 8.591, 13.134], [1.428, 1.072, 12.482], [7.749, 8.847, 8.6], [3.154, 5.326, 11.012], [4.958, 1.11, 10.094], [2.699, 7.886, 11.079], [9.06, 3.06, 6.386], [9.16, 4.525, 7.03], [2.323, 1.757, 8.257], [10.037, 5.87, 12.149], [6.144, 2.722, 12.062], [2.146, 6.464, 10.439], [2.502, 4.258, 5.027], [5.231, 5.897, 5.249], [8.678, 7.776, 9.378], [8.947, 5.021, 11.321], [0.892, 1.212, 8.778], [1.892, 6.64, 8.819], [6.204, 7.584, 11.032], [10.367, 3.296, 13.52], [6.396, 6.218, 6.393], [2.616, 7.965, 12.7], [6.425, 4.864, 7.33], [9.197, 1.808, 7.419], [6.253, 8.953, 11.951], [5.918, 7.503, 7.249], [6.14, 3.351, 6.753], [2.119, 2.193, 6.704], [5.834, 2.175, 7.823], [2.89, 2.665, 9.514], [3.899, 4.96, 5.676], [3.862, 8.753, 13.413], [10.445, 3.09, 5.445], [4.702, 3.563, 6.004], [4.836, 6.464, 14.527], [2.885, 1.087, 11.753], [0.657, 6.275, 11.09], [0.142, 4.905, 13.339], [7.192, 3.082, 10.882], [3.747, 2.007, 10.742], [4.614, 3.107, 11.579], [9.051, 0.574, 9.714], [7.493, 2.953, 5.871], [2.375, 2.696, 16.442], [7.657, 7.109, 10.481], [9.77, 8.632, 10.234], [9.116, 2.801, 12.583], [9.209, 6.753, 8.237], [0.376, 6.528, 6.419], [5.028, 0.92, 8.487], [8.536, 10.159, 12.115], [9.854, 1.72, 8.902], [5.696, 10.062, 7.987], [9.309, 6.097, 6.789], [1.32, 4.409, 7.4], [3.81, 2.351, 17.171], [7.359, 10.125, 22.155], [7.443, 2.281, 15.495], [2.105, 2.389, 23.921], [5.609, 3.761, 22.446], [0.068, 3.051, 17.869], [3.501, 8.958, 18.155], [3.861, 6.344, 23.548], [6.089, 4.657, 16.163], [2.109, 3.759, 22.448], [7.349, 8.18, 19.483], [9.108, 9.011, 22.448], [2.205, 9.299, 20.331], [5.612, 5.199, 23.972], [7.368, 1.324, 19.905], [0.204, 2.613, 19.813], [7.357, 7.599, 21.964], [0.361, 6.346, 23.548], [0.356, 7.598, 21.964], [9.109, 7.64, 23.921], [1.093, 0.869, 18.818], [2.354, 7.278, 18.668], [5.61, 10.449, 23.971], [8.836, 3.028, 16.758], [1.231, 0.508, 13.983], [8.642, 6.428, 19.597], [9.086, 3.761, 20.3], [2.106, 7.639, 23.923], [9.442, 1.002, 20.096], [2.108, 9.01, 22.45], [7.36, 6.346, 23.547], [3.854, 7.598, 21.965], [9.015, 8.956, 20.367], [0.359, 1.096, 23.546], [0.359, 10.124, 22.158], [0.258, 9.811, 19.85], [7.545, 2.688, 18.422], [3.569, 4.188, 14.05], [2.03, 3.473, 20.278], [0.355, 2.347, 21.962], [0.467, 8.268, 18.562], [9.956, 6.402, 15.749], [0.981, 1.352, 16.885], [7.518, 4.765, 19.305], [9.109, 10.449, 23.972], [3.852, 2.347, 21.962], [5.679, 6.559, 16.559], [0.36, 4.875, 22.158], [2.11, 10.448, 23.972], [9.63, 9.09, 15.087], [5.606, 2.391, 23.917], [1.154, 5.922, 17.79], [3.835, 4.247, 19.801], [2.112, 5.198, 23.973], [3.859, 1.097, 23.546], [9.106, 2.391, 23.917], [3.859, 4.874, 22.158], [5.606, 7.64, 23.92], [9.109, 3.761, 22.446], [8.572, 4.914, 17.52], [7.36, 1.097, 23.544], [3.858, 10.123, 22.158], [3.754, 1.115, 18.204], [1.947, 7.885, 15.55], [5.608, 9.011, 22.447], [4.104, 10.274, 19.754], [7.354, 2.35, 21.961], [5.463, 1.084, 20.288], [9.715, 6.671, 17.848], [9.11, 5.199, 23.972], [5.519, 8.879, 20.24], [7.36, 4.876, 22.156], [5.786, 4.071, 20.286], [6.33, 1.164, 12.483], [4.11, 3.76, 17.933], [1.99, 5.394, 15.517], [3.643, 6.769, 17.001], [2.605, 6.433, 13.29], [4.016, 5.273, 12.776], [3.381, 8.784, 16.352], [8.936, 7.39, 14.701], [1.119, 2.643, 12.724], [2.021, 10.207, 16.208], [9.255, 7.04, 12.947], [7.234, 10.194, 18.718], [6.288, 6.44, 18.508], [6.809, 9.704, 14.165], [7.626, 10.157, 16.384], [5.508, 8.001, 13.894], [5.945, 3.226, 15.136], [3.277, 6.071, 19.806], [8.267, 8.107, 17.566], [6.241, 3.691, 13.345], [9.512, 0.99, 16.699], [0.934, 9.339, 14.768], [10.246, 3.105, 15.116]]}, "structure_after_r2SCAN": {"cell_angstrom": [10.5, 10.5, 29.0], "elements": "Si O O Si Si O O O O Si O O O Si O Si O Si O O O O Si O Si Si Si Si O O Si O O O Si Si Si Si O O O O Si O O O Si O O O O O O O O Si O O O O O O O O O Si O Si O Si O Si O O O Hf O O Hf O Hf Hf Hf O O Hf Hf O Hf O O O Hf O Hf O O O O O Hf Hf O O Hf O Hf O O O O O O Hf Hf O O Hf O O O O O Hf O Hf O O O Hf O Hf O O O Hf Hf O O Hf O O O O O O Pr O O Ti Ti Ti O O O O O O Pr Ti Ti O O O O Ti O", "tags": "01111010111010101101110001110011001101001000010100111111110111100010000121221121212121122221121111212221221111211112212212112222221221121211212111111111111111111111111", "positions_angstrom": [[6.169, 8.598, 8.408], [0.538, 0.231, 11.398], [9.685, 3.057, 9.797], [9.661, 10.111, 10.868], [8.779, 3.478, 11.076], [3.147, 6.063, 6.649], [5.59, 6.584, 12.099], [7.966, 6.501, 5.906], [5.416, 8.026, 9.722], [7.118, 10.161, 12.69], [7.278, 7.024, 14.932], [3.481, 0.656, 8.069], [5.134, 1.964, 15.866], [1.668, 5.991, 7.339], [5.393, 8.379, 15.82], [1.436, 3.488, 6.04], [1.337, 8.626, 13.101], [1.48, 1.048, 12.429], [7.749, 8.847, 8.6], [3.183, 5.299, 10.947], [4.993, 1.095, 10.087], [2.838, 7.872, 11.093], [9.06, 3.06, 6.386], [9.16, 4.525, 7.03], [2.323, 1.757, 8.257], [10.109, 5.9, 12.058], [6.207, 2.652, 12.038], [2.219, 6.486, 10.423], [2.502, 4.258, 5.027], [5.231, 5.897, 5.249], [8.703, 7.793, 9.362], [9.002, 5.05, 11.249], [0.892, 1.212, 8.778], [1.892, 6.64, 8.819], [6.255, 7.568, 11.02], [10.476, 3.324, 13.395], [6.396, 6.218, 6.393], [2.743, 7.944, 12.719], [6.425, 4.864, 7.33], [9.197, 1.808, 7.419], [6.322, 8.893, 11.998], [5.918, 7.503, 7.249], [6.14, 3.351, 6.753], [2.119, 2.193, 6.704], [5.834, 2.175, 7.823], [2.917, 2.65, 9.518], [3.899, 4.96, 5.676], [3.974, 8.643, 13.56], [10.445, 3.09, 5.445], [4.702, 3.563, 6.004], [4.966, 6.23, 14.415], [2.958, 1.033, 11.744], [0.716, 6.362, 11.028], [0.264, 4.92, 13.193], [7.231, 3.072, 10.854], [3.785, 1.986, 10.741], [4.68, 3.071, 11.572], [9.058, 0.581, 9.72], [7.493, 2.953, 5.871], [2.619, 2.695, 16.261], [7.71, 7.119, 10.474], [9.824, 8.645, 10.17], [9.166, 2.842, 12.543], [9.209, 6.753, 8.237], [0.376, 6.528, 6.419], [5.028, 0.92, 8.487], [8.61, 10.119, 12.098], [9.854, 1.72, 8.902], [5.696, 10.062, 7.987], [9.309, 6.097, 6.789], [1.32, 4.409, 7.4], [4.05, 2.372, 16.996], [7.54, 9.896, 22.027], [7.867, 2.017, 15.452], [2.286, 2.161, 23.793], [5.79, 3.532, 22.317], [0.467, 2.881, 17.817], [3.692, 8.88, 17.939], [4.042, 6.116, 23.42], [6.456, 4.489, 16.072], [2.289, 3.531, 22.32], [7.511, 8.012, 19.312], [9.289, 8.783, 22.32], [2.382, 8.963, 20.174], [5.792, 4.971, 23.844], [7.549, 1.163, 19.757], [0.418, 2.441, 19.76], [7.538, 7.371, 21.836], [0.542, 6.118, 23.42], [0.537, 7.37, 21.836], [9.289, 7.412, 23.793], [1.42, 0.709, 18.995], [2.522, 7.206, 18.508], [5.791, 10.221, 23.843], [9.283, 2.826, 16.687], [1.243, 0.53, 13.93], [8.797, 6.259, 19.454], [9.263, 3.564, 20.183], [2.286, 7.411, 23.795], [9.613, 0.814, 19.937], [2.289, 8.782, 22.321], [7.541, 6.117, 23.419], [4.034, 7.37, 21.837], [9.17, 8.754, 20.239], [0.54, 0.868, 23.418], [0.539, 9.895, 22.03], [0.415, 9.611, 19.764], [7.802, 2.48, 18.27], [3.431, 4.086, 13.866], [2.247, 3.354, 20.171], [0.536, 2.119, 21.834], [0.606, 8.187, 18.362], [10.092, 6.252, 15.627], [1.552, 1.181, 17.04], [7.722, 4.565, 19.148], [9.289, 10.221, 23.843], [4.033, 2.119, 21.834], [5.801, 6.344, 16.466], [0.541, 4.647, 22.03], [2.29, 10.22, 23.844], [9.756, 8.97, 15.037], [5.787, 2.162, 23.789], [1.307, 5.803, 17.702], [4.028, 4.182, 19.699], [2.292, 4.969, 23.845], [4.04, 0.868, 23.418], [9.287, 2.162, 23.789], [4.04, 4.646, 22.03], [5.787, 7.412, 23.791], [9.29, 3.533, 22.318], [8.898, 4.686, 17.444], [7.54, 0.869, 23.416], [4.039, 9.895, 22.03], [3.701, 1.096, 17.952], [1.981, 7.802, 15.516], [5.789, 8.783, 22.319], [4.242, 10.09, 19.586], [7.535, 2.122, 21.833], [5.59, 0.938, 19.962], [9.886, 6.519, 17.725], [9.291, 4.971, 23.843], [5.67, 8.731, 20.075], [7.54, 4.648, 22.028], [5.981, 3.887, 20.156], [6.399, 1.092, 12.454], [4.399, 3.717, 17.822], [1.961, 5.286, 15.388], [3.77, 6.615, 16.83], [2.669, 6.411, 13.265], [4.017, 5.189, 12.719], [3.561, 8.598, 16.109], [9.048, 7.286, 14.641], [1.169, 2.63, 12.563], [2.366, 10.124, 15.978], [9.365, 7.073, 12.872], [7.458, 10.022, 18.583], [6.458, 6.24, 18.376], [6.986, 9.656, 14.2], [8.033, 10.099, 16.309], [5.685, 7.792, 13.868], [6.399, 3.021, 15.11], [3.487, 6.002, 19.622], [8.404, 7.914, 17.383], [6.361, 3.58, 13.343], [10.077, 0.803, 16.628], [1.049, 9.354, 14.732], [10.424, 3.232, 15.0]]}, "notes_on_the_results": {"known_limit": "Where our DFT code holds a lanthanide's 4f shell in the core, it uses pslibrary's PAW files with an added f projector. That projector was set by agreement with VASP, so a repeat in VASP isn't wholly independent. "}, "run_times": ["melt and quench of 2 cells with the learned potential PET-MAD, 64 runs (167 atoms): 2,218 to 6,392 s each on 4 vCPUs (AMD EPYC, Intel Xeon).", "r²SCAN relaxation in our DFT code, 128 runs (167 atoms): 130 to 1,013 s each on 16 vCPUs (AMD EPYC, Intel Xeon).", "HSE06 single point in our DFT code, 4 runs (167 atoms): 500 to 757 s each on 16 vCPUs (AMD EPYC)."]}